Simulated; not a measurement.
{"step": "dmap* → CH3N(CH3)CH2C(CH3)O* + H*", "abbreviations": {"dmap": "1-dimethylamino-2-propoxide, C5H12NO"}, "face": "NiAl(100)", "about": "Part of a network of reactions for the thermal atomic layer deposition of NiAl on itself. The slab was cut from the crystal at rev-vdW-DF2's lattice (a = 2.881 Å), and is 8.6 Å thick, with its lowest 57% of atoms held and Al outermost. In rev-vdW-DF2 its surface energy is 26% above that of the lowest face that was tried, (110), at chemical potentials midway between those of the film's equilibria with its two neighbouring solids. In rev-vdW-DF2's tests of this slab with Cl, CO and an adatom, a finer k-mesh than the energies' moved an energy of adsorption by up to 0.02 eV (1.4%), a wider cell (where the site was the same) by 0.007 eV (0.4%), and more held layers by 0.03 eV (1.9%), where the percentages are of those energies' mean size.", "method": "Plane-wave PAW DFT in our DFT code. rev-vdW-DF2 made the structures and vibrations, from starts that learned potentials proposed, and r²SCAN+rVV10, optB88-vdW and RPBE are single points on those structures. optB88-vdW is close kin to rev-vdW-DF2, so their agreement shows little, and RPBE has no dispersion, so it binds large fragments too weakly. A star marks what is adsorbed. Each fragment is alone in its cell on a clean face, where a film that grows is crowded and rough. Energies are electronic, with no zero-point energy unless they say so. The slab is Al48Ni36, with its lowest 48 atoms held, in a cell of 1.00 nm² by 27.5 Å, with a dipole correction. Its k-mesh is 2×2 shifted for structures and 3×3 shifted for energies, which are extrapolated from a Gaussian smearing of 0.2 eV. Each energy had a search for lower electronic states. rev-vdW-DF2's also tested for a magnet, and the other methods have spin only where it found one. Wavenumbers are with the slab held still, so by the reduced mass the stretch of a bond to one of its atoms is too low, by up to about half where that atom is much the lighter. Reactants and products are each at their lowest found, and apart, from runs that aren't among those timed here. Atoms count as bonded within 1.22 times the sum of their covalent radii plus 0.1 Å, and hollows of different stacking aren't told apart.", "search": "The learned potential PET-MAD began 18 scans and 40 guesses with the bonds half made, and refined the lowest, which it also tried at 24 other places. Another learned potential climbed from 32 copies of the lowest tops. DFT tried 1 of the lowest paths, and a lower one may exist. Moves between sites and conformers are taken to be faster than the step. One calculator jumped between all these structures, which is the likely cause of any warning on its trajectory's energy.", "known_errors": ["Against 15 barriers of small molecules on Ru, Rh, Ir and NiAl, derived from measurements (three are those of functionals that match molecular beams, one of them RPBE), the mean absolute error was 0.41 eV (46% of the mean size) in rev-vdW-DF2, 0.50 (55%) in r²SCAN+rVV10, 0.35 (39%) in optB88-vdW and 0.16 (18%) in RPBE. On average rev-vdW-DF2 put the 7 from the gas 0.56 eV (77%) too low, the 5 splittings on the surface 0.29 eV (31%) too low and the 3 recombinations 0.28 eV (22%) too high. In rev-vdW-DF2, 29 differences between them of over 0.2 eV (0.87 on average) were 58% off, and 86% had the right sign. So rev-vdW-DF2 missed our pass mark (0.2 eV and 25%, with differences under 50% off and 85% right in sign). RPBE met it. Trends between faces are barely tested. No measured case had a halogen, a precursor or a large ligand, or was on Mo or a silicide.", "A random 162 steps were searched again on PET-MAD alone, about three times as hard and from another seed. In rev-vdW-DF2 its top was over 0.1 eV lower (about 14% of a typical barrier) in 24, and that much higher in 11. Only 10 of the lower ones were converged saddles that lead to the products, and those were at most 0.5 eV lower.", "As a test of the program alone, VASP made r²SCAN+rVV10 single points on the same structures for 1099 steps of smaller fragments without spin. Its barriers differed from our DFT code's by a mean 0.004 eV (0.6% of their mean size), and by at most 0.03."], "outcome": "The top is a saddle that was converged on DFT's forces, with a negative curvature along its mode. DFT relaxations from its two sides gave the structures before and after it. Those could stop at 0.05 eV/Å, so either may be a shelf and no true minimum.", "top_above_the_reactants_eV": {"rev-vdW-DF2": 0.93, "r²SCAN+rVV10": 1.0, "optB88-vdW": 0.93, "RPBE": 0.95, "range": "0.07 eV, 7% of their mean size (0.07 eV without RPBE)"}, "reaction_energy_eV": {"rev-vdW-DF2": -0.3, "r²SCAN+rVV10": -0.31, "optB88-vdW": -0.35, "RPBE": -0.16, "range": "0.19 eV, 68% of their mean size (0.05 eV without RPBE)", "signs": "agree"}, "rates": {"about": "By transition-state theory, at kT/h over the highest in free energy of the top and the two sides, with no tunnelling, diffusion or count of equivalent paths. Where two fragments meet, a constant is per site, and is to be multiplied by both coverages. The adsorbate's atoms vibrate harmonically on a rigid slab, with imaginary modes and those under 50 cm⁻¹ raised to that, which understates the entropy of what is loosely bound.", "°C": [200, 300, 400], "forward": {"rev-vdW-DF2_zero_point_change_to_the_top_eV": -0.21, "rev-vdW-DF2_prefactor_over_the_top_at_300_°C_per_s": "7.1e+12", "log10_rate_constant_per_s": {"rev-vdW-DF2": [5.2, 6.6, 7.6], "r²SCAN+rVV10": [4.4, 6.0, 7.1], "optB88-vdW": [5.1, 6.5, 7.5], "RPBE": [5.0, 6.4, 7.4], "range": [0.8, 0.6, 0.5], "range_without_RPBE": [0.8, 0.6, 0.5]}}, "backward": {"rev-vdW-DF2_zero_point_change_to_the_top_eV": -0.04, "rev-vdW-DF2_prefactor_over_the_top_at_300_°C_per_s": "1.5e+13", "log10_rate_constant_per_s": {"rev-vdW-DF2": [0.5, 2.8, 4.4], "r²SCAN+rVV10": [-0.4, 2.0, 3.7], "optB88-vdW": [-0.1, 2.2, 3.9], "RPBE": [1.8, 3.8, 5.2], "range": [2.2, 1.8, 1.5], "range_without_RPBE": [0.9, 0.8, 0.7]}}}, "in_rev-vdW-DF2": {"apart": {"dmap*": "O to 2 Al; N to 1 Al", "CH3N(CH3)CH2C(CH3)O*": "C to 1 Al; O to 1 Al; N to 1 Al", "H*": "H to 1 Al"}, "along_the_path": {"before": {"eV_against_the_top_on_the_structures_mesh": -0.77, "parting_C5–H6_Å": 1.12, "bonded": "O to 1 Al; N to 1 Al"}, "top": {"eV_against_the_top_on_the_structures_mesh": 0.0, "parting_C5–H6_Å": 2.03, "bonded": "H to 1 Al; O to 1 Al; N to 1 Al"}, "after": {"eV_against_the_top_on_the_structures_mesh": -0.02, "parting_C5–H6_Å": 2.47, "bonded": "H to 1 Al; O to 1 Al; N to 1 Al"}}, "at_the_top": {"bonds_to_the_slab_Å": {"H6–Al(s)": [1.65], "O7–Al(s)": [1.82], "N11–Al(s)": [2.2]}, "own_bonds_Å": {"C1–C5": 1.49, "C5–O7": 1.3, "C5–C8": 1.49, "C8–N11": 1.5, "N11–C12": 1.49, "N11–C16": 1.49}, "bader_charge_e": -1.37, "bader_charges_e": {"C1": 0.03, "C5": 0.72, "O7": -1.35, "C8": 0.24, "N11": -1.09, "C12": 0.27, "C16": 0.26}, "work_function_eV": {"clean": 4.22, "with_it": 2.98}, "largest_move_of_a_slab_atom_Å": 0.13, "wavenumbers_cm-1": "247i 82 94 104 143 162 180 215 216 227 282 299 334 350 392 462 492 556 627 663 791 849 895 950 982 988 999 1078 1108 1149 1198 1203 1241 1304 1344 1354 1379 1386 1408 1416 1422 1425 1430 1441 1448 1536 2458 2887 2900 2909 2930 2974 2975 2987 3010 3031 3054", "structure_Å": "C1 0.00 0.00 3.85; H2 0.94 -0.16 4.39; H3 -0.74 0.42 4.56; H4 -0.39 -0.96 3.49; C5 0.18 0.93 2.70; H6 1.41 -0.35 1.71; O7 -0.79 0.98 1.83; C8 1.21 2.00 2.76; H9 2.10 1.75 2.10; H10 1.59 2.06 3.79; N11 0.80 3.37 2.32; C12 -0.49 3.77 2.96; H13 -0.40 3.66 4.05; H14 -0.70 4.82 2.71; H15 -1.31 3.14 2.58; C16 1.84 4.30 2.84; H17 1.85 4.26 3.94; H18 2.83 4.00 2.45; H19 1.62 5.32 2.51; Al(s) 1.60 -0.50 0.08; Al(s) -0.86 1.11 0.02; Al(s) 0.78 3.49 0.12"}}, "run_times": ["a search for a fragment's poses with the learned potential PET-MAD (103 atoms): 1,239 s on 16 vCPUs (Intel Xeon).", "a search for a step's saddles with the learned potential PET-MAD (103 atoms): 1,711 s on 16 vCPUs (Intel Xeon).", "rev-vdW-DF2 search for a saddle and its ends in our DFT code, with the learned potential PET-MAD choosing the steps (103 atoms): 603 s on 16 vCPUs (Intel Xeon).", "rev-vdW-DF2 relaxation of a slab in our DFT code (84 atoms): 53 s on 16 vCPUs (Intel Xeon).", "rev-vdW-DF2 single point on a slab in our DFT code, with a search for lower electronic states, 3 runs (84 to 103 atoms): 37 to 278 s each on 16 vCPUs (AMD EPYC, Intel Xeon).", "r²SCAN+rVV10 single point on a slab in our DFT code, with a search for lower electronic states, 2 runs (84 to 103 atoms): 130 to 155 s each on 16 vCPUs (AMD EPYC).", "optB88-vdW single point on a slab in our DFT code, with a search for lower electronic states, 2 runs (84 to 103 atoms): 73 to 163 s each on 16 vCPUs (Intel Xeon).", "RPBE single point on a slab in our DFT code, with a search for lower electronic states, 2 runs (84 to 103 atoms): 44 to 61 s each on 16 vCPUs (Intel Xeon).", "searches for saddles and their ends with a learned potential, and not DFT (103 atoms): 31 s on one shared H100.", "rev-vdW-DF2 force constants of an adsorbate by finite differences in our DFT code, 4 runs (103 atoms): 376 to 737 s each on 16 vCPUs (AMD EPYC, Intel Xeon)."]}